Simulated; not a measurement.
{"formula": "ScPdP", "space_group": "Pnma", "property": "Bader charges", "method": {"name": "r²SCAN, with Bader's analysis of the density", "program": "our DFT code", "known_error": "In our tests on over 100 crystals, our DFT code's and VASP's mean charges of an element differed by 0.01 e in the median, and by about 0.3 e at most, in perchlorates, where our DFT code's match a calculation with all the electrons."}, "notes": ["A Bader charge is not an oxidation state: in a salt it's usually smaller, and in an alloy it also counts how the atoms share the space.", "Our own script averages the atoms' charges, and gives any maximum of the density on a bond between two like atoms of a non-metal or metalloid to those atoms.", "Electrons between the atoms, as in an electride, count as an atom's unless the density has a maximum there."], "caution": "The crystal's structure or ground state is in some doubt; see the notes after the results.", "values": {"mean_charges_e": {"Sc": 1.63, "Pd": -0.49, "P": -1.15}, "mean_basin_volumes_Å3": {"Sc": 10.4, "Pd": 17.7, "P": 19.2}}, "structure": {"cell": {"a": 6.588, "b": 3.824, "c": 7.513}, "sites": [["Sc", "4c", 0.0347, 0.25, 0.1831], ["Pd", "4c", 0.1451, 0.25, 0.5613], ["P", "4c", 0.243, 0.25, 0.8743]], "relaxed_in": "r²SCAN", "starting_structure": "a calculated one, made by putting other elements into a structure from the Materials Project or the Crystallography Open Database and relaxing it with the learned potential PET-OMat"}, "ground_state": {"method": "r²SCAN", "program": "our DFT code", "energy_above_hull_meV_per_atom": 0, "magnetic_order": "none"}, "notes_on_the_results": {"notes": ["The remaining notes are on the crystal's structure and ground state.", "The ground state's bands, in r²SCAN, touch or overlap only slightly, and that functional can close a real gap."]}, "run_times": {"this_property": ["Our DFT code, r²SCAN single point with Bader charges (12 atoms, 480 k-points): 13 s on 16 vCPUs (AMD EPYC)."]}}